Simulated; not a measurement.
{"formula": "Bi2Te3", "space_group": "R-3m", "property": "the elastic constants, and the bulk, shear and Young's moduli", "method": {"name": "small strains, starting from the crystal as relaxed in MS2", "program": "VASP 6.6.1", "run_in": "MS2", "as_run": ["VASP strained the relaxed crystal, in MS2."], "by_quantity": ["bulk modulus: MS2, Hill's mean"], "in_general": "The cell is strained slightly along each independent direction, its atoms are relaxed, and the elastic constants are read from the stresses, in the ground state's own method and magnetic order. The moduli are Hill's means for a dense polycrystal at 0 K. They say how a perfect crystal gives at first, and nothing of when it yields or breaks. Our DFT code, VASP or ABINIT gives the forces and stresses, and our own scripts fit the constants to them. Outside our DFT code they also relax the atoms, and they correct VASP's stress for its cutoff."}, "notes": ["VASP strained the relaxed crystal, in MS2."], "caution": "Some of these results are doubtful; see the notes after them.", "structure": {"cell": {"a": 4.368, "c": 31.734}, "sites": [["Bi", "6c", 0, 0, 0.3971], ["Te", "3a", 0, 0, 0], ["Te", "6c", 0, 0, 0.2156]], "relaxed_in": "MS2", "starting_structure": "a measured one from the Crystallography Open Database"}, "values": {"bulk_modulus_in_GPa": 15, "shear_modulus_in_GPa": 13, "Young's_modulus_in_GPa": 30}, "notes_on_the_results": {"notes": ["Elastic constants in GPa (atoms relaxed under strains of about 1%, x along a and y in the plane of a and b): C₁₁ = 58.7, C₁₂ = 13.9, C₁₃ = 7.4, C₃₃ = 9.8, C₄₄ = 12.6, C₁₄ = −6.6.", "A polycrystal, by Hill's mean: bulk modulus 15.1 GPa, shear modulus 13.1 GPa, Young's modulus 30.4 GPa, Poisson's ratio 0.16. The crystal is so anisotropic that the mean is only a rough guide, since Reuss's and Voigt's bounds put the bulk modulus between 9.6 and 20.5 GPa and the shear modulus between 10.1 and 16.1 GPa."]}, "run_times": {"this_calculation": ["The learned potential PET-OMat, finite-difference Hessian to precondition DFT's relaxation, 5 runs (5 atoms): 9 to 10 s each on 4 vCPUs (AMD EPYC), summing to 46 s.", "VASP, MS2 relaxation in a fixed cell for the elastic constants, 5 runs (5 atoms, 392 k-points): from 1.7 min to 5.5 min (both of those: 3 steps) on 16 vCPUs (AMD EPYC), summing to 20 min.", "VASP, MS2 single point for the elastic constants (5 atoms, 392 k-points): 97 s on 4 vCPUs (AMD EPYC).", "Together these used 5.4 vCPU-hours."]}}